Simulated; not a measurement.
{"material": "amorphous Sn₄₄In₃₉Ga₁₇ oxide", "nominal_atomic_percent": {"Ga": 6.25, "In": 14.34, "O": 63.24, "Sn": 16.18}, "how_its_cells_were_made": "The learned potential PET-MAD-S 1.6 cooled 6 melts of about 99 atoms (starting temperature 3200 to 4000 K) at 71 to 89 K/ps, with its pressure corrected to DFT's, to 45% of their starting temperature, and then to 300 K in a few ps. VASP, in r²SCAN+rVV10 without spin, then relaxed each glass's atoms and volume at 0 K. Springs kept the hot anions from pairing. So fast a quench leaves more disorder than a real glass has, and the composition may really crystallise or unmix.", "cell": "Number 5 of 6. One cell's values scatter about the glass's.", "atoms_in_the_cell": {"Ga": 6, "In": 14, "O": 62, "Sn": 16}, "structure": {"method": "A learned potential's quench, last relaxed in r²SCAN+rVV10 by our DFT code.", "cubic_cell_side_angstrom": 10.766, "positions_angstrom": {"Ga": [[6.54, 2.45, 4.88], [8.26, 8.69, 8.24], [0.32, 10.1, 4.28], [9.87, 2.94, 0.21], [3.72, 3.58, 1.99], [8.92, 7.65, 5.04]], "In": [[10.68, 0.27, 9.38], [8.92, 0.68, 2.69], [5.42, 9.1, 5.4], [1.75, 7.26, 5.11], [5.29, 1.05, 7.31], [5.37, 0.74, 1.9], [0.42, 7.92, 9.81], [4.63, 6.49, 0.36], [7.33, 0.48, 10.14], [0.26, 3.39, 3.41], [7.36, 3.54, 1.88], [9.24, 6.67, 1.95], [3.0, 1.23, 4.58], [2.29, 2.6, 9.72]], "O": [[4.04, 10.55, 8.58], [7.77, 10.42, 1.36], [1.8, 3.78, 8.02], [1.59, 1.2, 8.22], [1.18, 1.54, 3.37], [0.25, 7.1, 0.9], [8.51, 4.27, 0.07], [2.38, 10.03, 3.36], [7.81, 2.21, 6.23], [7.15, 7.27, 8.49], [3.11, 5.22, 0.71], [4.09, 2.73, 8.27], [9.39, 0.15, 4.62], [4.94, 5.3, 5.44], [9.99, 3.65, 7.74], [7.25, 4.18, 4.75], [10.2, 3.11, 5.25], [6.49, 0.06, 5.71], [3.88, 2.85, 0.22], [4.94, 7.88, 7.05], [6.52, 1.91, 8.77], [10.58, 5.3, 2.73], [9.98, 0.84, 7.43], [1.7, 9.59, 9.5], [3.82, 8.03, 4.73], [6.0, 5.06, 10.31], [7.37, 4.84, 7.7], [9.19, 1.42, 10.22], [7.43, 10.34, 8.24], [2.12, 4.07, 2.73], [2.22, 2.86, 5.67], [2.38, 5.77, 6.39], [7.81, 7.32, 0.44], [0.96, 1.42, 0.19], [5.71, 9.76, 0.22], [6.82, 7.16, 5.16], [8.35, 8.16, 3.17], [6.39, 2.13, 0.59], [9.65, 9.19, 9.36], [6.98, 1.76, 3.2], [5.44, 9.66, 3.03], [3.88, 10.7, 6.01], [3.96, 1.89, 2.87], [3.39, 0.19, 0.87], [5.42, 7.16, 2.27], [3.23, 8.2, 0.96], [5.33, 4.31, 2.51], [1.23, 0.25, 5.75], [0.0, 8.3, 4.68], [0.57, 3.98, 10.48], [10.68, 10.24, 2.33], [7.68, 5.46, 2.56], [8.64, 8.9, 6.43], [2.01, 8.38, 7.01], [9.46, 2.64, 2.04], [9.4, 6.0, 5.73], [1.69, 6.45, 9.06], [4.5, 5.33, 7.99], [4.88, 2.5, 5.7], [9.73, 6.33, 9.09], [4.19, 7.69, 9.49], [2.23, 6.97, 3.11]], "Sn": [[3.62, 8.48, 2.85], [6.1, 6.25, 6.93], [2.4, 10.28, 7.35], [7.86, 5.79, 9.68], [1.63, 0.41, 1.8], [0.38, 4.97, 8.71], [8.39, 0.24, 6.39], [5.44, 3.21, 9.76], [8.69, 4.17, 6.21], [3.61, 4.04, 6.6], [0.55, 2.24, 6.72], [6.12, 5.68, 3.8], [3.26, 6.98, 7.85], [6.87, 8.66, 1.75], [1.51, 5.76, 1.74], [3.77, 9.52, 10.27]]}}, "density": {"method": "The volume that VASP's r²SCAN+rVV10 gave after the learned potential's quench.", "known_error": "It was 4% from the measured density (root mean square) in 45 oxide glasses and dense films.", "g_per_cm3": 6.54}, "thermal_conductivity": {"method": "Calculated by the harmonic theory of Allen and Feldman, in r²SCAN+rVV10 without spin, by our plane-wave PAW DFT code. That relaxed the cell's atoms again at its volume, to 0.003 eV/Å, and found its force constants by perturbation theory, at 500 eV and Γ. They were interpolated to 4×4×4 wavevectors, with the long-ranged forces of the Born charges. A mode's diffusivity sums its couplings to the others by the heat flux, and we gave that sum's delta function a Gaussian's standard deviation of 1.1 meV, which is four spacings of the lower half of the modes. The modes have Bose–Einstein statistics, and the structure is frozen at every temperature. Anharmonicity, the long free paths of sound waves, any electrons' heat and a film's interfaces are left out.", "known_error": "It usually reads low, and it failed its check on films. For about 55 bulk oxide glasses at room temperature, it gave a median 0.8 of the measured value, and 0.65 to 1.1 for eight in ten. About a quarter of those were measured as diffusivities, which we multiplied by our own heat capacities. For 19 oxide and nitride films the median was 0.8 too, but that range was 0.5 to 1.6, and it predicted the changes between one laboratory's films no better than assuming none. In–Zn and In–Ga–Zn oxides read 0.45 to 0.75, and no oxide of Hf or Zr could be checked. Other temperatures are nearly unchecked, and the cold values can be much lower still, as Si₃N₄'s was at 100 K.", "at_300_k_w_per_m_k": 0.812, "along_x_y_and_z_at_300_k_w_per_m_k": [0.816, 0.833, 0.786], "by_temperature_w_per_m_k": {"100 K": 0.444, "150 K": 0.588, "200 K": 0.689, "250 K": 0.761, "300 K": 0.812, "400 K": 0.874, "500 K": 0.909, "600 K": 0.93}}, "dielectric_response": {"method": "Perturbation theory in r²SCAN+rVV10 by our DFT code, on a shifted 2×2×2 mesh, with the ions' part from the harmonic modes at Γ. One soft mode can dominate that part in a cell.", "known_error": "These weren't themselves checked against measurements. In 356 oxide cells both constants were a median 2% above those of a method in VASP, whose static constant erred by about 25% against measured oxides. That one was 1.6 to 1.8 times too high for five of nine films with much La or Zr, and only 0.4 to 0.6 of the four highest measured constants, those of Nb₂O₅, SrTa₂O₆, LaLuO₃ and a bismuth borate.", "electronic_dielectric_constant": 4.24, "static_dielectric_constant": 14.9, "mean_born_charges_e": {"Ga": 3.09, "In": 3.32, "O": -2.09, "Sn": 4.04}}, "run_times": ["r²SCAN+rVV10 relaxation, perturbation theory with a field and Allen–Feldman sums in our DFT code (98 atoms): 647 s on 16 vCPUs (AMD EPYC)."]}